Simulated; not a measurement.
{"conductor": "Os (hcp)", "space_group": "P6_3/mmc (194)", "shape": "a free-standing (11-20) film", "atoms_in_the_bare_cut's_repeat": "Os10", "nominal_thickness_nm_at_r²SCAN's_lattice": 0.69, "series": ["The (11-20) films of Os (hcp)", "Conductors' bare films of about 0.7 nm in thickness"], "about": "The ballistic conductance counts the channels that are open along the current, with the atoms at rest. It's the most that this perfect periodic structure could pass, with ideal contacts, and isn't a resistivity: a real line conducts far less once it's longer than a mean free path, and roughness can scatter its surface's states most.", "method": "Plane-wave PAW DFT in VASP, in r²SCAN, PBEsol, RPBE and PBEsol+SOC, at 450 eV, with the datasets Os, about 15 Å of vacuum and no dipole correction. The structure is r²SCAN's, and in PBEsol and RPBE it's scaled evenly to that method's own bulk volume, without being relaxed again. PBEsol+SOC adds spin–orbit coupling to PBEsol's converged potential, without further self-consistency. The self-consistent run, which gives the work function, has a Gaussian smearing of 0.06 eV, and k-points that span 60 Å or more. In its fixed potential we took the bands and their slopes at 926 k-points in r²SCAN, on a mesh that is 3 times as fine near the Fermi level. Our own script then continued each level linearly across its cell of that mesh, found the chemical potential at 300 K, and averaged the number of open channels over the electrons' energies. The bulk's values are calculated likewise, along the same direction. The nominal thickness is that of a layer that holds the conductor's atoms at the bulk's mean volume for an atom. The excess energy is at 0 K, over as much of the bulk crystal as its atoms make. 1 fΩ m² is 10⁻¹⁵ Ω m², and one quantum is 77.5 µS.", "structure_found_by": "It's a flat cut through the crystal. It keeps r²SCAN's bulk lattice along its plane, in the shortest repeat. PBEsol relaxed all its atoms, both as cut and from a shaken start with no symmetry. The shaken one ended no lower, to within 5 meV, so r²SCAN then relaxed the other. Longer repeats and other packings weren't searched, so it needn't be the lowest form, and a real film might reconstruct or break up. r²SCAN's relaxation has 0.1 eV of smearing, and k-points that span 40 Å or more. With those it also tried a start with parallel moments and one with mixed signs. No moment of 0.1 μB stayed that lowers the cell by 3 meV, so the final runs start with no spin.", "tests": "Our sums gave free electrons' exact conductance within 1% in one, two and three dimensions, but they can miscount at a node or a small gap, usually upwards, unless the mesh there is very fine. Several metals' bulk conductances are within about 1% of those that a second code, our DFT code, gave by another method, and CoSi's and CuAl2's within 3%. A finer mesh moved most tested bulks' by at most about 1%. In seven films, of Cu, Ru, Mo, NiAl, MoP, CoSi and NbAs, a cutoff of 600 eV, 5 Å more vacuum, denser k-points or a finer mesh for the bands moved r²SCAN's conductance by at most 1.1%, its excess energy by 0.4% and its work function by 0.03 eV (0.7%). ", "lab_check": "The conductance hasn't been checked against measurements. The work functions missed our check, on 24 clean faces of ten elements, in films of 1.5 nm or more, against Derry, Kern and Worth's recommended values (as arXiv:1902.07811 quotes them). On average r²SCAN's were 0.28 eV (5.9%) off, PBEsol's 0.20 eV (4.2%) and RPBE's 0.41 eV (8.7%), mostly too low, where our mark was 5%. Their changes between faces were 38 to 43% off, against a mark of 35%, though about 89% had the right sign.", "results": {"r²SCAN": {"ballistic_conductance_along": {"[0001]": {"in_quanta_of_2e2_over_h_per_nm_of_width": 11.7, "per_area_of_the_cross_section_per_fOhm_m2": 1.33, "the_bulk's_per_fOhm_m2": 1.44, "over_the_bulk's": 0.923, "quanta_with_the_chemical_potential_shifted_by_eV": {"-0.2": 11.9, "-0.1": 12.1, "+0.1": 11.5, "+0.2": 11.9}, "conductivity_over_the_bulk's_if_all_states_had_one_lifetime": 0.444}, "[1-100]": {"in_quanta_of_2e2_over_h_per_nm_of_width": 8.44, "per_area_of_the_cross_section_per_fOhm_m2": 0.955, "the_bulk's_per_fOhm_m2": 1.12, "over_the_bulk's": 0.849, "quanta_with_the_chemical_potential_shifted_by_eV": {"-0.2": 6.66, "-0.1": 7.89, "+0.1": 7.93, "+0.2": 7.09}, "conductivity_over_the_bulk's_if_all_states_had_one_lifetime": 0.345}}, "density_of_states_at_the_chemical_potential_per_eV_and_atom_of_the_conductor": 1.22, "the_bulk's_density_of_states": 0.577, "work_function_eV": 4.83, "excess_energy_eV_per_atom": 1.091, "excess_energy_per_nominal_surface_J_m2": 4.26}, "PBEsol": {"lengths_scaled_by": 0.9967, "ballistic_conductance_along": {"[0001]": {"in_quanta_of_2e2_over_h_per_nm_of_width": 11.6, "per_area_of_the_cross_section_per_fOhm_m2": 1.32, "the_bulk's_per_fOhm_m2": 1.45, "over_the_bulk's": 0.911, "quanta_with_the_chemical_potential_shifted_by_eV": {"-0.2": 12.1, "-0.1": 11.7, "+0.1": 11.6, "+0.2": 12.2}, "conductivity_over_the_bulk's_if_all_states_had_one_lifetime": 0.436}, "[1-100]": {"in_quanta_of_2e2_over_h_per_nm_of_width": 8.53, "per_area_of_the_cross_section_per_fOhm_m2": 0.967, "the_bulk's_per_fOhm_m2": 1.14, "over_the_bulk's": 0.852, "quanta_with_the_chemical_potential_shifted_by_eV": {"-0.2": 6.71, "-0.1": 7.6, "+0.1": 8.18, "+0.2": 7.65}, "conductivity_over_the_bulk's_if_all_states_had_one_lifetime": 0.342}}, "density_of_states_at_the_chemical_potential_per_eV_and_atom_of_the_conductor": 1.25, "the_bulk's_density_of_states": 0.59, "work_function_eV": 4.9, "excess_energy_eV_per_atom": 1.14, "excess_energy_per_nominal_surface_J_m2": 4.48}, "RPBE": {"lengths_scaled_by": 1.0085, "ballistic_conductance_along": {"[0001]": {"in_quanta_of_2e2_over_h_per_nm_of_width": 11.5, "per_area_of_the_cross_section_per_fOhm_m2": 1.29, "the_bulk's_per_fOhm_m2": 1.41, "over_the_bulk's": 0.909, "quanta_with_the_chemical_potential_shifted_by_eV": {"-0.2": 11.9, "-0.1": 11.4, "+0.1": 11.5, "+0.2": 12.1}, "conductivity_over_the_bulk's_if_all_states_had_one_lifetime": 0.431}, "[1-100]": {"in_quanta_of_2e2_over_h_per_nm_of_width": 8.42, "per_area_of_the_cross_section_per_fOhm_m2": 0.944, "the_bulk's_per_fOhm_m2": 1.12, "over_the_bulk's": 0.844, "quanta_with_the_chemical_potential_shifted_by_eV": {"-0.2": 6.55, "-0.1": 7.51, "+0.1": 7.93, "+0.2": 7.53}, "conductivity_over_the_bulk's_if_all_states_had_one_lifetime": 0.34}}, "density_of_states_at_the_chemical_potential_per_eV_and_atom_of_the_conductor": 1.33, "the_bulk's_density_of_states": 0.629, "work_function_eV": 4.65, "excess_energy_eV_per_atom": 0.971, "excess_energy_per_nominal_surface_J_m2": 3.73}, "PBEsol+SOC": {"lengths_scaled_by": 0.9967, "ballistic_conductance_along": {"[0001]": {"in_quanta_of_2e2_over_h_per_nm_of_width": 9.03, "per_area_of_the_cross_section_per_fOhm_m2": 1.02, "the_bulk's_per_fOhm_m2": 1.39, "over_the_bulk's": 0.736, "quanta_with_the_chemical_potential_shifted_by_eV": {"-0.2": 9.14, "-0.1": 9.52, "+0.1": 9.38, "+0.2": 9.01}, "conductivity_over_the_bulk's_if_all_states_had_one_lifetime": 0.31}, "[1-100]": {"in_quanta_of_2e2_over_h_per_nm_of_width": 5.82, "per_area_of_the_cross_section_per_fOhm_m2": 0.66, "the_bulk's_per_fOhm_m2": 1.09, "over_the_bulk's": 0.605, "quanta_with_the_chemical_potential_shifted_by_eV": {"-0.2": 4.95, "-0.1": 5.66, "+0.1": 6.04, "+0.2": 5.57}, "conductivity_over_the_bulk's_if_all_states_had_one_lifetime": 0.179}}, "density_of_states_at_the_chemical_potential_per_eV_and_atom_of_the_conductor": 1.16, "the_bulk's_density_of_states": 0.603}}, "agreement_on_the_conductance_per_area": {"[0001]": {"range_across_methods_as_percent_of_their_mean": 24, "it_is": "below the bulk's in every method"}, "[1-100]": {"range_across_methods_as_percent_of_their_mean": 35, "it_is": "below the bulk's in every method"}}, "inside_the_film": {"about": "In r²SCAN. The shares of the conductance along [0001] weigh each state by its projections on the atoms' spheres, which favour d orbitals.", "layers": 5, "spacings_of_the_top_layers_in_the_bulk_and_here_A": [[1.37, 1.225], [1.37, 1.38], [1.37, 1.38]], "percent_of_the_conductance_by_layer_from_the_top": [["Os2", 25.2], ["Os2", 16.4], ["Os2", 16.8], ["Os2", 16.4], ["Os2", 25.2]]}, "structure_in_r²SCAN": {"repeat_A": [[4.3192, 0.0, 0.0], [0.0, 4.7467, 0.0]], "currents'_directions": {"[0001]": [1.0, 0.0, 0.0], "[1-100]": [0.0, 1.0, 0.0]}, "atoms_A": [["Os", 5.399, 0.648, 7.645], ["Os", 3.239, -0.648, 7.645], ["Os", 5.399, 3.056, 8.87], ["Os", 3.239, 1.691, 8.87], ["Os", 5.399, 0.762, 10.25], ["Os", 3.239, -0.762, 10.25], ["Os", 5.399, 3.056, 11.63], ["Os", 3.239, 1.691, 11.63], ["Os", 5.399, 0.648, 12.855], ["Os", 3.239, -0.648, 12.855]]}, "run_times": ["r²SCAN relaxation of a bulk crystal, in VASP, 2 runs (2 atoms): 18 to 80 s each on 16 vCPUs (AMD EPYC, Intel Xeon).", "r²SCAN bands of a bulk crystal, in VASP (2 atoms): 145 s on 16 vCPUs (AMD EPYC).", "PBEsol relaxation of a bulk crystal, in VASP, 2 runs (2 atoms): 9 to 31 s each on 16 vCPUs (AMD EPYC, Intel Xeon).", "PBEsol bands of a bulk crystal, in VASP (2 atoms): 44 s on 16 vCPUs (Intel Xeon).", "RPBE relaxation of a bulk crystal, in VASP, 2 runs (2 atoms): 13 to 30 s each on 16 vCPUs (AMD EPYC, Intel Xeon).", "RPBE bands of a bulk crystal, in VASP (2 atoms): 77 s on 16 vCPUs (AMD EPYC).", "PBEsol bands with spin–orbit coupling of a bulk crystal, in VASP (2 atoms): 180 s on 16 vCPUs (Intel Xeon).", "PBEsol relaxation of a film, in VASP, 2 runs (10 atoms): 175 to 281 s each on 16 vCPUs (AMD EPYC).", "r²SCAN relaxation of a film, in VASP (10 atoms): 394 s on 16 vCPUs (AMD EPYC).", "r²SCAN single point of a film, in VASP, 2 runs (10 atoms): 527 to 620 s each on 16 vCPUs (AMD EPYC).", "r²SCAN bands of a film, in VASP (10 atoms): 4,332 s on 16 vCPUs (AMD EPYC).", "r²SCAN single point of a bulk crystal, in VASP (2 atoms): 120 s on 16 vCPUs (AMD EPYC).", "PBEsol bands of a film, in VASP (10 atoms): 2,401 s on 16 vCPUs (AMD EPYC).", "PBEsol single point of a bulk crystal, in VASP (2 atoms): 35 s on 16 vCPUs (Intel Xeon).", "RPBE bands of a film, in VASP (10 atoms): 2,639 s on 16 vCPUs (Intel Xeon).", "RPBE single point of a bulk crystal, in VASP (2 atoms): 25 s on 16 vCPUs (AMD EPYC).", "PBEsol bands with spin–orbit coupling of a film, in VASP (10 atoms): 9,455 s on 16 vCPUs (AMD EPYC)."]}